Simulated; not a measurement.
{"title": "HF breaking the Si–O back bond of (*O)₃Si(CH₃), with H₂O as the proton's relay, on α-cristobalite SiO₂(101) with 4.9 single silanols per nm²", "sort": "cleavage of a back bond", "process": "chemical etching, by neutral molecules or atoms in a vacuum, with no ions, light or solvent", "equation": "(*O)₃Si(CH₃) + HF(g) + H₂O(g) → (*O)₂SiF(CH₃) + *OH + H₂O(g)", "notation": "A star marks an atom that is bound to the rest of the solid, a dot a dangling bond, and (g) one molecule or atom in the gas.", "surface": "α-cristobalite SiO₂(101) with 4.9 single silanols per nm². On the reacting Si atom, CH₃ took the place of OH.", "molecules": ["HF, hydrogen fluoride", "H₂O, water"], "series": [{"series": "A molecule breaks one of a surface atom's bonds (the etchant: HF; the surface: α-cristobalite SiO₂(101) with 4.9 single silanols per nm²; the site: 1; the bond: to *O (a back bond); the atom's end groups: (CH₃); the atom's bonds to the solid: 3)", "what_changes": "the proton's relay", "here": "H₂O"}, {"series": "A molecule breaks one of a surface atom's bonds (the etchant: HF; the proton's relay: H₂O; the surface: α-cristobalite SiO₂(101) with 4.9 single silanols per nm²; the site: 1; the bond: to *O (a back bond); the atom's bonds to the solid: 3)", "what_changes": "the atom's end groups", "here": "(CH₃)"}, {"series": "A molecule breaks one of a surface atom's bonds (the etchant: HF; the proton's relay: H₂O; the atom's end groups: (CH₃); the atom's bonds to the solid: 3; the kind of bond: one to the solid)", "what_changes": "the surface and its site", "here": "α-cristobalite SiO₂(101) with 4.9 single silanols per nm²; site 1; (*O)₃Si(CH₃); bond to *O (a back bond)"}], "method": {"slab": "The slab was cut from the bulk crystal, with two sheets of tetrahedra. Its lowest layers are held at the bulk's places, and their cut bonds are capped with H. Its top was annealed with the learned potential PET-MAD-S 1.6, and r²SCAN+rVV10 then chose among several forms. For this record DFT relaxed all but the 40 held atoms of the slab's 114 (Si₃₂CH₁₈O₆₃), in a periodic cell of 12.86 by 12.86 Å at 99° (1.63 nm²) that is 25 Å high. The cell's sides and the held atoms' places were set beforehand, with our DFT code, another plane-wave PAW code.", "dft": "Plane-wave PAW DFT in VASP 6.6.1, with a cutoff of 500 eV, the Γ point alone, Gaussian smearing of 0.01 eV and a dipole correction. Each gas is one molecule in a box, at the same cutoff. The PAW datasets are VASP's C_GW_new, F_GW_new, H_GW, O_GW_new and Si, whose projectors are applied in real space on slabs. Structures were converged on r²SCAN+rVV10's own forces, to 0.03 eV/Å unless a doubt says otherwise, by our optimiser, in which a learned potential only chooses the next point. Each energy is then a single point from a fresh start, with its total moment held at a whole number. Where a closed shell on a slab had orbitals that polarise easily, or a narrow gap, a start with opposed moments was tried too, and a triplet if that won, if the gap was narrow or, in r²SCAN+rVV10, if one atom had filled and empty levels close together. A molecule with a small gap was tried at other total moments. Other methods began from r²SCAN+rVV10's moments, and on a slab kept an open shell's total. The lowest state is given, and that search can miss a lower one. The values in HSE06-D3(BJ), rev-vdW-DF2 and RPBE are such single points on r²SCAN+rVV10's structures, and not those methods' own minima or saddles. RPBE has no dispersion term, so can put a state that dispersion binds, as it does a large adsorbed molecule, far too high. Short launches in RPBE start each run, seed its spins, and print the charges of r²SCAN+rVV10's orbitals, which they then hold still. Their energies and forces, of which VASP can warn, aren't used. HSE06's exact exchange is on VASP's coarser grid (PRECFOCK = Fast), which by an estimate puts about 1% of such cases off by 0.02 to 0.05 eV, or over 10% of a small value.", "search": "Paths were searched with the potential PET-MAD (PET-MAD-S 1.6, learned from r²SCAN without spin), with D3(BJ) added. From 3 choices of reacting atoms it relaxed 179 poses with the bonds half made, tried to climb from 32 of them to saddles, and drove the bonds from 16 other starts, and found 40 paths, repeats included. 9 of the lowest paths were then tried in DFT. The record gives one that runs downhill from the gas if there is one, and otherwise the lowest, preferring those without side reactions. Each saddle has a negative curvature in DFT, and was followed down on both sides. A lower path, or another reaction altogether, may exist. Any barrier between the gas and the path's start wasn't searched for in DFT. Beside those counts, a second search from 39 new starts, with another learned potential, offered DFT two further paths. The path that is given came from it. The lowest product was also sought by a second search, from new starts. Adsorbed forms were then sought again, by 236 relaxations on PET-MAD, this time also keeping those in which a proton passes to a base. DFT relaxed 1 of the new forms.", "clusters": "A value “on a cluster” is the slab's in HSE06-D3(BJ), plus the named method's less HSE06-D3(BJ)'s on CH11FO4Si2, which is cut from each structure around the reacting atoms, with H on its 5 cut bonds. A gas is its own cluster. Those runs are PySCF's, all-electron and scalar-relativistic (X2C), with density fitting and no counterpoise correction. The functionals are in x2c-TZVPPall with added diffuse functions, and the VV10 and rVV10 terms are evaluated on densities that were converged without them. CCSD(T) is on restricted Hartree–Fock orbitals in x2c-TZVPPall, with a frozen core, and without the empty natural orbitals that MP2 and HSE06 hardly fill. MP2 adds those orbitals and the step to x2c-QZVPPall with diffuse functions, without extrapolating. Whatever the cluster leaves out, such as most of a molecule's binding by dispersion, stays the hybrid's. As a test of the cut, the change from r²SCAN+rVV10 to HSE06-D3(BJ) in the barrier differs by 0.02 eV between cluster and slab, or 1% of that value. In six steps of deposition, ωB97M-V's values on a cluster lay a mean 0.07 eV (6%) from its values on the whole slab in our DFT code, mostly binding more, and 0.19 eV (25%) for one adsorption.", "zero_point_terms": "They are harmonic, from the vibrations of 14 atoms at and around the reacting bonds, with all the others held. DFT's are from central differences of 0.03 Å, which soften the turning of an X–H, so that a free H₂'s or HF's reads up to about 200i cm⁻¹. "}, "known_errors": ["Where 17 saddles from the same search were set against experiments, mostly for small molecules on silicon and metals, r²SCAN+rVV10's energy from the gas was off by 0.38 eV on average (70% of their mean size), and too low in 16. Against seven measured activation energies of eliminations from silanes, halodisilanes and germanes in the gas, r²SCAN+rVV10 with zero-point terms was off by 0.18 eV on average (8%), and missed our mark on the changes between like reactions (0.28 eV off, or about 100% of their mean size). On those molecules ωB97M-V (7%) and CCSD(T) (5%) met our marks. The highest step of one atom's removal didn't predict the measured activation energies of eight whole etches of Si and SiO₂, and missed our mark. Three of those, all by halogens or their atoms, had a stage for which no path to a stable product was found, and the other five were off by 0.8 eV on average (about 80%). These checks, and any counts of repeated searches, are from calculations in our DFT code, another code. The quickest 26 of 28 steps that were searched afresh in both codes had the same sort of outcome, though in one a search found only a part of the path. Their r²SCAN+rVV10 barriers and other energies differed by a mean 0.018 eV (under 2%), and by at most 0.05 eV but for two reaction energies (0.13 and 0.28 eV), whose searches probably found different products. The other 2 weren't compared.", "In a random 44 steps with a whole barrier, a harder search from another seed moved that by a mean 0.04 eV (3%), and lowered no highest saddle by over 0.05 eV, but in two it found only a barrier 0.3 or 0.5 eV (5 or 48%) higher. Of eight with a partial or stray path, it lowered one by 1.05 eV (75% of those barriers' mean). Of 11 with no barrier, it gave a saddle in one. ", "Energies are electronic ones, extrapolated to no smearing, with no zero-point, thermal or entropy terms and no spin–orbit coupling. They hold for this slab and coverage, and the slab's size wasn't varied for this case.", "A lower adsorbed form may still lie nearby. "], "reacting_bonds": {"mechanism_searched": "The reacting Si atom gains F, and the O atom from which it parts gains H. The proton goes by way of H₂O, which takes it and gives up one of its own.", "site_and_mechanism": "by a relay", "bonds_to_form": ["Si81–F115", "O117–H116", "O85–H118"], "bonds_to_break": ["F115–H116", "O117–H118", "Si81–O85"]}, "outcome": "Two saddles were found on the path. The step's largest rise is from the adsorbed complex to the products apart.", "values": [{"quantity": "barrier", "definition": "The energy of saddle 2 less that of the adsorbed complex. It's the path's largest rise from a minimum to a later saddle. The path itself starts 0.27 eV above the latter, and no barrier between those two was calculated.", "eV": {"r²SCAN+rVV10": 1.61, "CCSD(T) on a cluster": 1.61, "HSE06-D3(BJ)": 1.7, "rev-vdW-DF2": 1.68, "RPBE": 1.95, "ωB97M-V on a cluster": 1.57}, "agreement": "The slab's 3 methods with dispersion span 0.09 eV, or 6% of r²SCAN+rVV10's value.", "zero_point_term_to_add_eV": {"r²SCAN+rVV10": 0.04}}, {"quantity": "saddle's energy from the gas", "definition": "The energy of saddle 2 less that of the reactants apart. It's negative where the saddle lies below the gas's level.", "eV": {"r²SCAN+rVV10": 0.19, "CCSD(T) on a cluster": 0.42, "HSE06-D3(BJ)": 0.37, "rev-vdW-DF2": 0.36, "RPBE": 1.19, "ωB97M-V on a cluster": 0.31}, "agreement": "The slab's 3 methods with dispersion agree on the sign, and span 0.18 eV, or 95% of r²SCAN+rVV10's value. RPBE, without dispersion, has the same sign as r²SCAN+rVV10.", "zero_point_term_to_add_eV": {"r²SCAN+rVV10": 0.22}}, {"quantity": "reverse barrier", "definition": "The energy of saddle 1 less that of intermediate 2. It's the largest such rise on the way back from the path's end.", "eV": {"r²SCAN+rVV10": 0.11, "CCSD(T) on a cluster": 0.11, "HSE06-D3(BJ)": 0.09, "rev-vdW-DF2": 0.12, "RPBE": 0.06, "ωB97M-V on a cluster": 0.1}, "agreement": "The slab's 3 methods with dispersion span 0.03 eV, or 27% of r²SCAN+rVV10's value.", "zero_point_term_to_add_eV": {"r²SCAN+rVV10": -0.03}}, {"quantity": "largest rise", "definition": "Each method's own largest rise from one state to a later one, between the reactants and the products, among the states that it calculated. In r²SCAN+rVV10 it's from the adsorbed complex to the products apart. In r²SCAN+rVV10 its surface after the step lies 1.01 eV above the lowest product found, so a better way to the gas may need up to that much less.", "eV": {"r²SCAN+rVV10": 1.95, "CCSD(T) on a cluster": 1.89, "HSE06-D3(BJ)": 1.98, "rev-vdW-DF2": 2.02, "RPBE": 2.01, "ωB97M-V on a cluster": 1.92}, "agreement": "The slab's 3 methods with dispersion span 0.07 eV, or 4% of r²SCAN+rVV10's value.", "zero_point_term_to_add_eV": {"r²SCAN+rVV10": -0.06}}, {"quantity": "adsorption energy", "definition": "The energy of the adsorbed complex less that of the reactants apart. It's negative where the gas binds, before it reacts. Only places near the reacting sites were searched.", "eV": {"r²SCAN+rVV10": -1.42, "CCSD(T) on a cluster": -1.2, "HSE06-D3(BJ)": -1.33, "rev-vdW-DF2": -1.32, "RPBE": -0.76, "ωB97M-V on a cluster": -1.26}, "agreement": "The slab's 3 methods with dispersion agree on the sign, and span 0.10 eV, or 7% of r²SCAN+rVV10's value. RPBE, without dispersion, has the same sign as r²SCAN+rVV10.", "zero_point_term_to_add_eV": {"r²SCAN+rVV10": 0.19}}, {"quantity": "reaction energy", "definition": "The energy of the products apart less that of the reactants apart. It's negative where the step releases energy. The surface after was relaxed from this path's end, and may not be in its lowest form.", "eV": {"r²SCAN+rVV10": 0.53, "CCSD(T) on a cluster": 0.7, "HSE06-D3(BJ)": 0.66, "rev-vdW-DF2": 0.7, "RPBE": 1.25, "ωB97M-V on a cluster": 0.66}, "agreement": "The slab's 3 methods with dispersion agree on the sign, and span 0.17 eV, or 32% of r²SCAN+rVV10's value. RPBE, without dispersion, has the same sign as r²SCAN+rVV10.", "zero_point_term_to_add_eV": {"r²SCAN+rVV10": 0.13}}, {"quantity": "reaction energy to the lowest product found", "definition": "The same equation's energy, to the lowest product of a separate search over sites and conformers, which a learned potential proposed and DFT relaxed. No path to that product was calculated. This case's series take this value. Its route or site: by a relay. In it O57 is bonded to H118 and Si53; Si81 is bonded to F115, O78, O85 and C111; F115 is bonded to Si81; H118 is bonded to O57.", "eV": {"r²SCAN+rVV10": -0.48, "HSE06-D3(BJ)": -0.34, "rev-vdW-DF2": -0.38, "RPBE": -0.06}, "agreement": "The slab's 3 methods with dispersion agree on the sign, and span 0.14 eV, or 29% of r²SCAN+rVV10's value. RPBE, without dispersion, has the same sign as r²SCAN+rVV10."}, {"quantity": "reaction energy before anything leaves", "definition": "The energy of the path's end less that of the reactants apart.", "eV": {"r²SCAN+rVV10": 0.12, "CCSD(T) on a cluster": 0.33, "HSE06-D3(BJ)": 0.29, "rev-vdW-DF2": 0.32, "RPBE": 1.12, "ωB97M-V on a cluster": 0.25}, "agreement": "The slab's 3 methods with dispersion agree on the sign, and span 0.20 eV, or 167% of r²SCAN+rVV10's value. RPBE, without dispersion, has the same sign as r²SCAN+rVV10.", "zero_point_term_to_add_eV": {"r²SCAN+rVV10": 0.23}}, {"quantity": "desorption energy of what leaves", "definition": "The energy of the products apart less that of the path's end. It includes the surface's relaxation afterwards, and no barrier to it was searched for. In r²SCAN+rVV10 its surface after the step lies 1.01 eV above the lowest product found, so a better way to the gas may need up to that much less.", "eV": {"r²SCAN+rVV10": 0.41, "CCSD(T) on a cluster": 0.37, "HSE06-D3(BJ)": 0.37, "rev-vdW-DF2": 0.38, "RPBE": 0.12, "ωB97M-V on a cluster": 0.41}, "agreement": "The slab's 3 methods with dispersion agree on the sign, and span 0.04 eV, or 10% of r²SCAN+rVV10's value. RPBE, without dispersion, has the same sign as r²SCAN+rVV10.", "zero_point_term_to_add_eV": {"r²SCAN+rVV10": -0.1}}], "rate_constants": {"about": "log₁₀ of rates in s⁻¹ over one saddle at one site, by harmonic transition-state theory. Each takes its method's energies, and r²SCAN+rVV10's quantum vibrations of the atoms that the zero-point terms cover, with those under 50 cm⁻¹ raised to that. The spread is that of the methods with dispersion. It isn't the whole error, since tunnelling, other paths, anharmonic motion and the other atoms' entropy are left out. None is given where a barrier is too low for the theory, or from a molecule that the method binds by under 3kT. They haven't been checked against measurements, and aren't rates of growth or etching.", "tables": [{"of": "From the adsorbed complex over saddle 2. The molecule can desorb instead, so this doesn't rank gases by how readily they react. The products lie above this saddle, so the whole step can be far slower.", "rates": [{"celsius": 25, "log10_per_second": {"r²SCAN+rVV10": -15.5, "CCSD(T) on a cluster": -15.6, "HSE06-D3(BJ)": -17.1, "rev-vdW-DF2": -16.8, "RPBE": -21.3, "ωB97M-V on a cluster": -15.0}, "spread_in_decades": 2.1}, {"celsius": 250, "log10_per_second": {"r²SCAN+rVV10": -3.5, "CCSD(T) on a cluster": -3.5, "HSE06-D3(BJ)": -4.4, "rev-vdW-DF2": -4.2, "RPBE": -6.8, "ωB97M-V on a cluster": -3.2}, "spread_in_decades": 1.2}, {"celsius": 600, "log10_per_second": {"r²SCAN+rVV10": 2.9, "CCSD(T) on a cluster": 2.9, "HSE06-D3(BJ)": 2.4, "rev-vdW-DF2": 2.5, "RPBE": 1.0, "ωB97M-V on a cluster": 3.1}, "spread_in_decades": 0.7}]}, {"of": "Backwards from intermediate 2 over saddle 1. The molecule can desorb instead, so this doesn't rank gases by how readily they react.", "rates": [{"celsius": 25, "log10_per_second": {"r²SCAN+rVV10": 10.9, "CCSD(T) on a cluster": 10.9, "HSE06-D3(BJ)": 11.3, "rev-vdW-DF2": 10.8, "RPBE": 11.7, "ωB97M-V on a cluster": 11.1}, "spread_in_decades": 0.5}, {"celsius": 250, "log10_per_second": {"r²SCAN+rVV10": 11.5, "CCSD(T) on a cluster": 11.6, "HSE06-D3(BJ)": 11.8, "rev-vdW-DF2": 11.5, "RPBE": 12.0, "ωB97M-V on a cluster": 11.7}, "spread_in_decades": 0.3}, {"celsius": 600, "log10_per_second": {"r²SCAN+rVV10": 11.9, "CCSD(T) on a cluster": 11.9, "HSE06-D3(BJ)": 12.1, "rev-vdW-DF2": 11.9, "RPBE": 12.2, "ωB97M-V on a cluster": 12.0}, "spread_in_decades": 0.2}]}]}, "notes": ["Where two minima follow each other on the path, the saddle between them wasn't located. They can differ in conformation or in bonding."], "states": {"about": "All of these are r²SCAN+rVV10's, unless a key names another method. An atom's number is its place in the cell, and a bonded neighbour is any atom within about 1.3 times the sum of the covalent radii, which at a saddle can be a mere contact. Energies count from the surface before the step, with any arriving gas far away. An imaginary wavenumber is from DFT's curvature along a direction that the optimiser's model gave, so its size is roughly a lower limit. Stiff vibrations are the harmonic ones above 1300 cm⁻¹, of the atoms around the reacting bonds alone. A slab's gap and edges are those of the whole thin slab at its k-points, surface states and underside included, so they aren't the material's own. Where a molecule has no bound empty level, its LUMO is a state of its box. The dipole is the whole cell's, and is positive where its positive end is on top. Bader's charges are from VASP's smooth valence density, in basins that critic2 found, and in tests lay up to 0.23 e from those of our DFT code (about 6% of Si's, and 10% of H's). ", "in_order": [{"state": "the surface before the step", "is": "a minimum", "lengths_Å": {"Si81–O85": 1.63}, "stiff_vibrations_per_cm": [1432, 1442, 3028, 3111, 3119], "bonded_neighbours_Å": {"Si81": "O85 1.63, O78 1.63, O57 1.64, C111 1.83", "O85": "Si61 1.61, Si81 1.63"}, "bader_charges_e": {"Si81": 3.14, "O85": -1.62}, "gap_eV": {"r²SCAN+rVV10": 6.63, "HSE06-D3(BJ)": 7.57}, "band_edges_from_the_vacuum_eV": {"r²SCAN+rVV10": {"highest_filled": -7.98, "lowest_empty": -1.35}, "HSE06-D3(BJ)": {"highest_filled": -8.83, "lowest_empty": -1.27}}, "dipole_e_Å": 0.15, "angles_deg": {"Si81–O85–Si61": 143}}, {"state": "the first arriving gas", "is": "a molecule of HF", "lengths_Å": {"F115–H116": 0.92}, "stiff_vibrations_per_cm": [4055], "bonded_neighbours_Å": {"F115": "H116 0.92", "H116": "F115 0.92"}, "bader_charges_e": {"F115": -0.77, "H116": 0.77}, "homo_lumo_gap_eV": {"r²SCAN+rVV10": 9.72, "HSE06-D3(BJ)": 10.73}}, {"state": "the second arriving gas", "is": "a molecule of H₂O", "lengths_Å": {"O117–H118": 0.96}, "stiff_vibrations_per_cm": [1629, 3778, 3882], "bonded_neighbours_Å": {"O117": "H118 0.96, H119 0.96", "H118": "O117 0.96"}, "bader_charges_e": {"O117": -1.25, "H118": 0.62}, "homo_lumo_gap_eV": {"r²SCAN+rVV10": 7.19, "HSE06-D3(BJ)": 7.95}}, {"state": "the adsorbed complex", "is": "a minimum off the path, the lowest that was found with the gas whole, which may lie at another site", "energy_eV": -1.42, "lengths_Å": {"O117–H116": 1.38, "F115–H116": 1.03, "O117–H118": 0.97, "F115–H103": 1.65, "H119–O100": 1.78}, "bonded_neighbours_Å": {"O100": "H104 0.97, Si76 1.64", "H103": "O99 0.98", "F115": "H116 1.03", "H116": "F115 1.03", "O117": "H118 0.97, H119 0.98", "H118": "O117 0.97", "H119": "O117 0.98"}, "bader_charges_e": {"O100": -1.49, "H103": 0.72, "F115": -0.81, "H116": 0.75, "O117": -1.29, "H118": 0.65, "H119": 0.7, "sum over the atoms from the gas": -0.01}, "gap_eV": {"r²SCAN+rVV10": 6.54, "HSE06-D3(BJ)": 7.58}, "dipole_e_Å": -0.02}, {"state": "the path's start", "is": "a minimum", "energy_eV": -1.15, "lengths_Å": {"Si81–F115": 3.94, "O117–H116": 1.49, "O85–H118": 2.0, "F115–H116": 0.98, "O117–H118": 0.97, "Si81–O85": 1.64}}, {"state": "saddle 1", "is": "a saddle", "energy_eV": 0.07, "lengths_Å": {"Si81–F115": 1.75, "O117–H116": 0.98, "O85–H118": 1.18, "F115–H116": 1.76, "O117–H118": 1.25, "Si81–O85": 1.79}, "angles_deg": {"H116–F115–Si81": 127, "O85–Si81–F115": 84, "F115–H116–O117": 127, "H118–O117–H116": 93, "O117–H118–O85": 175, "Si81–O85–H118": 112}, "bonded_neighbours_Å": {"Si81": "O78 1.64, O57 1.74, O85 1.79, F115 1.75, C111 1.88", "O85": "H118 1.18, Si61 1.66, Si81 1.79", "F115": "Si81 1.75", "H116": "O117 0.98", "O117": "H116 0.98, H119 0.98, H118 1.25", "H118": "O85 1.18, O117 1.25"}, "bader_charges_e": {"Si81": 3.16, "O85": -1.55, "F115": -0.87, "H116": 0.72, "O117": -1.33, "H118": 0.66}, "gap_eV": {"r²SCAN+rVV10": 5.83, "HSE06-D3(BJ)": 6.65}, "dipole_e_Å": 0.35}, {"state": "intermediate 1", "is": "a minimum", "energy_eV": 0.07, "lengths_Å": {"Si81–F115": 1.72, "O117–H116": 0.97, "O85–H118": 1.08, "F115–H116": 1.88, "O117–H118": 1.41, "Si81–O85": 1.82}}, {"state": "intermediate 2", "is": "a minimum", "energy_eV": -0.04, "lengths_Å": {"Si81–F115": 1.73, "O117–H116": 0.97, "O85–H118": 1.11, "F115–H116": 1.87, "O117–H118": 1.35, "Si81–O85": 1.81}, "bonded_neighbours_Å": {"Si81": "O78 1.64, O57 1.74, O85 1.81, F115 1.73, C111 1.88", "O85": "H118 1.11, Si61 1.67, Si81 1.81", "F115": "Si81 1.73", "H116": "O117 0.97", "O117": "H116 0.97, H119 0.98", "H118": "O85 1.11"}, "bader_charges_e": {"Si81": 3.16, "O85": -1.55, "F115": -0.87, "H116": 0.69, "O117": -1.31, "H118": 0.67}, "gap_eV": {"r²SCAN+rVV10": 5.85, "HSE06-D3(BJ)": 6.72}, "dipole_e_Å": 0.16}, {"state": "saddle 2", "is": "a saddle", "energy_eV": 0.19, "lengths_Å": {"Si81–F115": 1.62, "O117–H116": 0.96, "O85–H118": 1.0, "F115–H116": 2.48, "O117–H118": 1.67, "Si81–O85": 2.35}, "angles_deg": {"H116–F115–Si81": 143, "O85–Si81–F115": 68, "F115–H116–O117": 99, "H118–O117–H116": 104, "O117–H118–O85": 172, "Si81–O85–H118": 103}, "bonded_neighbours_Å": {"Si81": "F115 1.62, O78 1.63, O57 1.65, C111 1.86", "O85": "H118 1.00, Si61 1.61", "F115": "Si81 1.62", "H116": "O117 0.96", "O117": "H116 0.96, H119 0.97", "H118": "O85 1.00"}, "bader_charges_e": {"Si81": 3.14, "O85": -1.51, "F115": -0.85, "H116": 0.64, "O117": -1.3, "H118": 0.7}, "gap_eV": {"r²SCAN+rVV10": 6.28, "HSE06-D3(BJ)": 7.14}, "dipole_e_Å": 0.15}, {"state": "the path's end", "is": "a minimum", "energy_eV": 0.12, "lengths_Å": {"Si81–F115": 1.6, "O117–H116": 0.96, "O85–H118": 0.99, "F115–H116": 2.69, "O117–H118": 1.71, "Si81–O85": 2.73}, "bonded_neighbours_Å": {"Si81": "F115 1.60, O57 1.63, O78 1.63, C111 1.85", "O85": "H118 0.99, Si61 1.59", "F115": "Si81 1.60", "H116": "O117 0.96", "O117": "H116 0.96, H119 0.97", "H118": "O85 0.99"}, "bader_charges_e": {"Si81": 3.14, "O85": -1.52, "F115": -0.85, "H116": 0.63, "O117": -1.29, "H118": 0.72}, "gap_eV": {"r²SCAN+rVV10": 6.21, "HSE06-D3(BJ)": 7.21}, "dipole_e_Å": 0.2}, {"state": "the surface after the step", "is": "a minimum", "lengths_Å": {"Si81–F115": 1.61, "O85–H118": 0.96, "Si81–O85": 3.52}, "stiff_vibrations_per_cm": [1434, 1458, 3043, 3119, 3193, 3722], "bonded_neighbours_Å": {"Si81": "F115 1.61, O57 1.62, O78 1.63, C111 1.84", "O85": "H118 0.96, Si61 1.60", "F115": "Si81 1.61", "H118": "O85 0.96"}, "bader_charges_e": {"Si81": 3.12, "O85": -1.51, "F115": -0.85, "H118": 0.71}, "gap_eV": {"r²SCAN+rVV10": 6.33, "HSE06-D3(BJ)": 7.3}, "band_edges_from_the_vacuum_eV": {"r²SCAN+rVV10": {"highest_filled": -7.61, "lowest_empty": -1.28}, "HSE06-D3(BJ)": {"highest_filled": -8.56, "lowest_empty": -1.26}}, "dipole_e_Å": 0.28}, {"state": "the leaving gas", "is": "a molecule of H₂O", "lengths_Å": {"O117–H116": 0.96}, "stiff_vibrations_per_cm": [1637, 3782, 3886], "bonded_neighbours_Å": {"H116": "O117 0.96", "O117": "H119 0.96, H116 0.96"}, "bader_charges_e": {"H116": 0.62, "O117": -1.25}, "homo_lumo_gap_eV": {"r²SCAN+rVV10": 7.2, "HSE06-D3(BJ)": 7.96}}]}, "structures": {"about": "Positions in Å of the reacting groups and the atoms that hold them, with the vacuum along +z. The minima and saddles are r²SCAN+rVV10's. The slab is periodic in its plane, so two bonded atoms may be printed a cell apart.", "the path's start": "O57 5.33 11.15 11.67; Si61 7.41 14.06 11.87; O78 3.80 13.14 12.40; Si81 5.10 12.28 12.83; O85 6.38 13.31 12.88; C111 4.89 11.51 14.48; F115 3.32 14.39 15.63; H116 4.20 14.75 15.39; O117 5.61 15.11 15.09; H118 5.99 14.57 14.38; H119 5.88 16.03 14.90", "saddle 1": "O57 5.57 11.43 11.76; Si61 7.47 14.03 11.81; O78 3.79 13.09 12.40; Si81 5.06 12.36 13.14; O85 6.50 13.39 13.00; C111 4.87 10.84 14.23; F115 4.73 13.34 14.55; H116 5.76 14.59 15.23; O117 6.67 14.83 14.96; H118 6.63 14.10 13.94; H119 6.70 15.78 14.74", "saddle 2": "O57 5.47 11.31 11.86; Si61 7.47 14.17 11.80; O78 3.60 12.97 12.53; Si81 4.71 11.97 13.17; O85 6.38 13.59 12.84; C111 4.10 10.48 14.12; F115 5.13 12.69 14.57; H116 5.72 14.89 15.56; O117 6.52 15.07 15.06; H118 6.40 14.08 13.71; H119 6.55 16.02 14.90", "the path's end": "O57 5.36 11.21 11.88; Si61 7.52 14.24 11.76; O78 3.52 12.87 12.58; Si81 4.58 11.79 13.19; O85 6.40 13.78 12.80; C111 3.92 10.40 14.24; F115 5.28 12.50 14.44; H116 5.75 14.86 15.65; O117 6.56 15.04 15.16; H118 6.46 14.13 13.72; H119 6.53 15.97 14.90"}, "run_times": ["relaxations with the learned potential PET-MAD and D3(BJ) (114 atoms): 119 s on 8 vCPUs (AMD EPYC).", "search for the lowest product with the learned potential PET-MAD and D3(BJ), 2 runs (116 to 119 atoms): 455 to 711 s each on 16 vCPUs (AMD EPYC).", "search for the step's paths with the learned potential PET-MAD and D3(BJ) (119 atoms): 7,017 s on 16 vCPUs (AMD EPYC).", "starts for a second search with the learned potential PET-MAD and D3(BJ) (119 atoms): 371 s on 8 vCPUs (AMD EPYC).", "searches for saddles and their ends with a learned potential, and not DFT (119 atoms): 201 s on one shared H100.", "single points on a second search's paths with the learned potential PET-MAD and D3(BJ) (119 atoms): 238 s on 4 vCPUs (AMD EPYC).", "first guesses at the step's saddles with the learned potential PET-MAD and D3(BJ) (116 atoms): 648 s on 16 vCPUs (AMD EPYC).", "relaxations with a learned potential, and not DFT (116 atoms): 61 s on one shared H100.", "checks of the proposed structures with the learned potential PET-MAD and D3(BJ) (116 atoms): 25 s on 8 vCPUs (AMD EPYC).", "search for adsorbed complexes with the learned potential PET-MAD and D3(BJ), 2 runs (119 atoms): 1,064 to 1,107 s each on 16 vCPUs (AMD EPYC, Intel Xeon).", "single points of a molecule or a capped cluster in HSE06-D3(BJ), ωB97M-V, r²SCAN+rVV10, in a triple-zeta basis, in PySCF, 10 runs (2 to 19 atoms): 9 to 119 s each on 8 vCPUs (AMD EPYC).", "CCSD(T) of a molecule or a capped cluster in a triple-zeta basis, with MP2 in a quadruple-zeta one, in PySCF, 4 runs (2 to 14 atoms): 6 to 124 s each on 8 vCPUs (AMD EPYC).", "CCSD(T) of a molecule or a capped cluster in a triple-zeta basis, with MP2 in a quadruple-zeta one, in PySCF, 6 runs (16 to 19 atoms): 225 to 622 s each on 16 vCPUs (AMD EPYC, Intel Xeon)."]}